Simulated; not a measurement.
{"formula": "HgRe2O8", "space_group": "P-3", "property": "relaxed structure and formation energy", "method": {"name": "r²SCAN+rVV10", "program": "our DFT code", "known_error": "On layered crystals in our tests, it missed measured formation enthalpies by 0.08 eV per atom and volumes by 1.9% on average. Its competing phases and elements may have used any of our builds. Put on one zero, their energies agreed within 0.13 meV per atom in nine of ten, but about one magnetic run in fifty ended in another state."}, "notes": ["The values with spin–orbit coupling rest on a further run, with no atom moved. All the others leave it out. In our tests on six compounds, our DFT code and VASP differed by 0.01 eV per atom on average in the coupling's effect on the formation energy.", "The hull is built from a list of measured and predicted phases of these elements, in the same method. Most of those were relaxed by a learned potential and then loosely by DFT, which in a few left the potential's cell as it was.", "In our tests the cohesive energies of 22 transition metals missed by 0.4 eV per atom on average, and a compound carries its elements' errors in proportion.", "A label such as O1 counts that element's sites, in the structure's order.", "The formation energy is relative to solid Hg, hcp Re and O₂ molecules.", "The gap in r²SCAN+rVV10 is typically 20 to 30% too narrow, by our tests."], "caution": "Some of these results are doubtful; see the notes after them.", "structure": {"cell": {"a": 5.468, "c": 7.338}, "sites": [["Hg", "1a", 0, 0, 0], ["Re", "2d", "1/3", "2/3", 0.2673], ["O", "2d", "1/3", "2/3", 0.499], ["O", "6g", 0.0439, 0.3575, 0.1878]], "relaxed_in": "r²SCAN+rVV10", "before_relaxation": {"source": "a calculated one, made by putting other elements into a structure from the Materials Project or the Crystallography Open Database and relaxing it with the learned potential PET-OMat", "space_group": "P-3", "cell": {"a": 6.111, "c": 6.995}, "sites": [["Hg", "1a", 0, 0, 0], ["Re", "2d", "1/3", "2/3", 0.2717], ["O", "2d", "1/3", "2/3", 0.519], ["O", "6g", 0.123, 0.3592, 0.1892]]}}, "values": {"formation_energy_eV_per_atom": -1.463, "energy_above_hull_meV_per_atom": 40, "cohesive_energy_eV_per_atom": 5.06, "band_gap_eV": 3.36, "gap_is_direct": false, "least_direct_gap_eV": 3.47, "density_g_per_cm3": 6.13, "volume_Å3_per_atom": 17.28, "magnetic_order": "none", "formation_energy_with_spin_orbit_eV_per_atom": -1.445, "band_gap_with_spin_orbit_eV": 3.28, "least_direct_gap_with_spin_orbit_eV": 3.38, "dimensions_of_bonding": 2, "is_polar": false, "nearest_neighbours_Å": {"Re–O": 1.7, "Hg–O": 2.3}, "neighbours": {"Hg": "6 O at 2.30 Å [HgO₆ octahedron]", "Re": "4 O (1 at 1.70 and 3 at 1.74 Å) [ReO₄ tetrahedron]", "O1": "1 Re at 1.70 Å", "O2": "1 Re at 1.74 Å and 1 Hg at 2.30 Å (Re–O–Hg 133°)"}, "shortest_distances_of_other_pairs_Å": {"Hg–Re": 3.72}, "lowest_mixture_of_other_formulas": [{"formula": "Re2O7", "space_group": "P2_12_12_1", "share_of_atoms": 0.614, "formation_energy_eV_per_atom": -1.647, "structure_is_from": "the Materials Project"}, {"formula": "Hg4Re2O11", "space_group": "P2_1/c", "share_of_atoms": 0.386, "formation_energy_eV_per_atom": -1.161, "structure_is_from": "OQMD"}], "energy_above_that_mixture_meV_per_atom": -4}, "measured": ["Measured on Hg(ReO4)2 (phase not stated): density 6.95 g/cm³."], "notes_on_the_results": {"notes": ["DFT reaches this structure both by itself and after a learned potential has taken the relaxation's first steps. No distortion of lower symmetry was looked for, except any that an order of spins or orbitals brings, so the crystal may be unstable against one.", "The crystal's relaxation moved far from the starting structure.", "Through its 6 O, Hg shares corners with 6 Re. Through its 4 O, Re shares corners with 3 Hg.", "The strongest bonds, judged by their lengths, form layers, and the shortest contact between those is O–O at 3.05 Å.", "The crystal lies 40 meV per atom above another structure of this formula, one built by analogy with a form of PbRe₂O₈, in space group P31m. That structure has a formation energy of −1.503 eV per atom and 14.4 Å³ per atom, and is listed with 33 atoms in its primitive cell. On its own mesh of k-points, that structure's gap is 3.5 eV in r²SCAN+rVV10.", "No moments survive from a start with parallel spins.", "The band gap is indirect, from L to a point near k = (0.33, 0.33, 0.33). The least direct gap lies at a point near k = (0.22, 0.39, 0.4). Here k is in the reciprocal axes of the conventional cell."]}, "run_times": {"relaxation_and_ground_state": ["Our DFT code, r²SCAN+rVV10 single point, 3 runs (11 atoms): from 8 s (36 k-points) to 23 s (4×4×4 k-mesh, spin-polarised) on 4 vCPUs (Intel Xeon), summing to 47 s.", "Our DFT code, r²SCAN+rVV10 relaxation, 2 runs (11 atoms): 8 s (4×4×4 k-mesh, 8 steps) and 8 s (192 k-points, 2 steps) on 16 vCPUs (AMD EPYC).", "Our DFT code, r²SCAN+rVV10 relaxation, 2 runs (11 atoms, 36 k-points): 9 s (2 steps) and 21 s (8 steps) on 4 vCPUs (Intel Xeon).", "Our DFT code, r²SCAN+rVV10 single point with band energies, 3 runs (11 atoms, 48 k-points): from 7 s (bands at 19 k-points) to 15 s (bands at 47 k-points) on 4 vCPUs (Intel Xeon), summing to 36 s.", "Our DFT code, r²SCAN+rVV10+SOC single point with band energies (11 atoms, 36 k-points, bands at 10 k-points): 5 s on 16 vCPUs (AMD EPYC).", "Together these used 13 vCPU-minutes."]}}